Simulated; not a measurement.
{"formula": "Ar", "space_group": "Fm-3m", "property": "orbital make-up of the electronic states", "method": {"name": "r²SCAN+rVV10, with Löwdin's projections of the states", "program": "our DFT code", "known_error": "In our tests on 61 crystals, our DFT code and VASP agreed within 0.05 eV on a centre and 1 point on a share nine times in ten, but another choice of orbitals often changes a share by 10 to 60% of itself, and typically moves a centre by 0.1 eV, or by 0.3 for an early metal's d and 0.7 for a metal's p."}, "notes": ["Our DFT code projects the states on free atoms' orbitals, made orthogonal by Löwdin's method, and our own script averages over energy, so counts and shares are approximate.", "A shell's centre is the mean energy of the middle 80% of its filled states, over all its element's atoms, and its marks are the means around their 10% and 90% points. Its count includes its share of the bonds, so a formally empty shell has one too.", "Energies are from the valence-band top, and states are counted down to −17 eV. A shell may have gaps between its marks, so its centre is a mean and needn't be a level. Weight in a distant band can pull a mark far out, and the centre too.", "The shares of the highest filled and the lowest empty state are means over any states that are degenerate with them. Those within 0.3 eV can differ, since a flatter band nearby can outweigh that state.", "The remaining notes are on the crystal's structure and ground state.", "In a crystal of molecules, the gap in r²SCAN+rVV10 was typically 35 to 45% narrower than by G₀W₀ in our tests."], "caution": "Some of these results are doubtful; see the notes after them.", "structure": {"cell": {"a": 5.184}, "sites": [["Ar", "4a", 0, 0, 0]], "relaxed_in": "r²SCAN+rVV10", "starting_structure": "a measured one from the Crystallography Open Database"}, "values": {"filled_shells": {"Ar 3p": {"electrons_per_atom": 6.0, "centre_eV": -0.59, "lower_mark_eV": -1.2, "upper_mark_eV": -0.2}}, "shares_within_0.3_eV_of_the_valence_band_top_percent": {"Ar 3p": 100}, "shares_within_0.3_eV_of_the_conduction_band_bottom_percent": {"the rest": 100}, "shares_of_the_highest_filled_state_percent": {"Ar 3p": 100}, "shares_of_the_lowest_empty_state_percent": {"the rest": 100}}, "ground_state": {"method": "r²SCAN+rVV10", "program": "our DFT code", "energy_above_hull_meV_per_atom": 0, "magnetic_order": "none"}, "notes_on_the_results": {"notes": ["The rest of the states lies in shells that aren't named, such as most elements' outer s, or in no orbital, as between the atoms. At the conduction-band bottom it is so large that the named shells are a poor description."]}, "run_times": {"this_property": ["Our DFT code, r²SCAN+rVV10 single point with density of states (1 atom, 9×9×9 k-mesh, 19×19×19 k-mesh for the density of states): 4 s on 4 vCPUs (AMD EPYC)."]}}